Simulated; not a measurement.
{"formula": "Mg2ScWO6", "space_group": "P1", "property": "relaxed structure and formation energy", "method": {"name": "r²SCAN+U (U = 3 eV on W)", "program": "dft", "known_error": "On oxides and halides with a U in our tests, it missed measured formation enthalpies by 0.03 eV per atom and volumes by 1% on average. Its competing phases and elements may have used any of our builds. Put on one zero, their energies agreed within 0.13 meV per atom in nine of ten, but about one magnetic run in fifty ended in another state."}, "notes": ["A learned potential took the relaxation's first steps, and DFT finished it. No distortion of lower symmetry was looked for, except any that an order of spins or orbitals brings, so the crystal may be unstable against one.", "The values with spin–orbit coupling rest on a further run, with no atom moved and the spins started along c. All the others leave it out.", "The hull is built from a list of measured and predicted phases of these elements, in the same method. Most of those were relaxed by a learned potential and then loosely by DFT, which in a few left the potential's cell as it was.", "The energies of the metals with a U, and of O₂, F₂ and Cl₂, each have a shift that is fitted to measured formation enthalpies.", "A label such as Mg1 counts that element's sites, in the structure's order.", "Our list of phases has no other structure of this formula, so none was compared.", "Its gap is called direct or indirect in the zone of the magnetic cell, which is twice as large as the crystal's primitive cell and folds its bands.", "The formation energy isn't corrected for spin–orbit coupling.", "The gap in r²SCAN+U may be too narrow, but a U on Mo or W can also open a gap in a crystal that is really a metal.", "The magnetic orders were compared without spin–orbit coupling, which is strong on W, and can change which is lowest.", "r²SCAN+U can choose the wrong magnetic order, or give one to a crystal that really has none.", "A U can give moments to a compound with one d electron that really has none, as it does the metal SrVO₃, and VO₂, whose ions really pair."], "caution": "Some of these results are doubtful; see the notes after them.", "values": {"formation_energy_eV_per_atom": -2.942, "energy_above_hull_meV_per_atom": 57, "band_gap_eV": 1.78, "gap_is_direct": false, "least_direct_gap_eV": 1.81, "density_g_per_cm3": 5.67, "volume_Å3_per_atom": 10.93, "magnetic_order": "antiferromagnetic", "kind_of_order_is_decided_in_this_method": true, "net_moment_μB_per_formula_unit": 0.0, "band_gap_with_spin_orbit_eV": 1.67, "dimensions_of_bonding": 3, "is_polar": true, "nearest_neighbours_Å": {"W–O": 1.86, "Mg–O": 2.01, "Sc–O": 2.02}, "neighbours": {"Mg1 and Mg2": "6 O at 2.01 to 2.28 Å [MgO₆ octahedron, uneven bonds, angles 74 to 106°]", "Sc": "6 O at 2.02 to 2.26 Å [ScO₆ octahedron, uneven bonds, angles 79 to 103°]", "W": "6 O at 1.86 to 2.07 Å [WO₆ octahedron, uneven bonds, angles 81 to 99°]", "O1, O2, O3, O4, O5 and O6": "1 W at 1.86 to 2.07 Å, 2 Mg at 2.01 to 2.28 Å and 1 Sc at 2.02 to 2.26 Å"}, "shortest_distances_of_other_pairs_Å": {"Mg–W": 2.89, "Mg–Sc": 2.96, "Sc–W": 3.71, "Mg–Mg": 3.75}, "lowest_mixture_of_other_formulas": [{"formula": "MgWO4", "space_group": "P2/c", "share_of_atoms": 0.5, "formation_energy_eV_per_atom": -2.603, "structure_is_from": "the Materials Project"}, {"formula": "Sc2O3", "space_group": "Ia-3", "share_of_atoms": 0.25, "formation_energy_eV_per_atom": -3.946, "structure_is_from": "the Materials Project"}, {"formula": "MgO", "space_group": "Fm-3m", "share_of_atoms": 0.233, "formation_energy_eV_per_atom": -3.047, "structure_is_from": "the Materials Project"}, {"formula": "W", "share_of_atoms": 0.017}], "energy_above_that_mixture_meV_per_atom": 57}, "structure": {"cell": {"a": 5.166, "b": 5.197, "c": 5.532, "alpha": 62.14, "beta": 62.84, "gamma": 60.59}, "sites": [["Mg", "1a", 0, 0, 0], ["Mg", "1a", 0.5027, 0.4853, 0.504], ["Sc", "1a", 0.2915, 0.2808, 0.1383], ["W", "1a", 0.7934, 0.7929, 0.6193], ["O", "1a", 0.056, 0.696, 0.818], ["O", "1a", 0.1793, 0.5836, 0.3327], ["O", "1a", 0.4081, 0.0714, 0.8177], ["O", "1a", 0.5933, 0.8849, 0.3381], ["O", "1a", 0.683, 0.4103, 0.8231], ["O", "1a", 0.8912, 0.1808, 0.3277]], "relaxed_in": "r²SCAN+U (U = 3 eV on W)", "before_relaxation": {"source": "a calculated one from the Alexandria database", "space_group": "P1", "cell": {"a": 5.231, "b": 5.267, "c": 5.615, "alpha": 62.18, "beta": 62.81, "gamma": 60.47}, "sites": [["Mg", "1a", 0, 0, 0], ["Mg", "1a", 0.4992, 0.4839, 0.5101], ["Sc", "1a", 0.2883, 0.2815, 0.1409], ["W", "1a", 0.7913, 0.7918, 0.6206], ["O", "1a", 0.0534, 0.6931, 0.828], ["O", "1a", 0.1774, 0.5807, 0.3376], ["O", "1a", 0.4062, 0.0712, 0.8251], ["O", "1a", 0.5859, 0.8854, 0.3449], ["O", "1a", 0.6814, 0.407, 0.8299], ["O", "1a", 0.8906, 0.1793, 0.3328]]}}, "notes_on_the_results": {"notes": ["Through its 6 O, Mg1 shares a face with 1 W, edges with 3 Sc, and corners with 6 Mg (Mg–O–Mg 125 to 132°) and 3 W. Through its 6 O, Mg2 shares a face with 1 Sc, edges with 3 W, and corners with 6 Mg (Mg–O–Mg 125 to 132°) and 3 Sc. Through its 6 O, Sc shares a face with 1 Mg, edges with 3 Mg, and corners with 3 Mg and 6 W. Through its 6 O, W shares a face with 1 Mg, edges with 3 Mg, and corners with 3 Mg and 6 Sc.", "The formation energy is relative to hcp Mg, hcp Sc (ferromagnetic in r²SCAN, unlike the real metal; the moments lower that metal by about 40 meV per Sc atom), W's fitted energy and O₂'s fitted energy.", "The lowest calculated mixture of competing phases rests on the fitted energy of W, with which that metal's compounds are usually off by 0.1 eV for each of its atoms, and seldom by over 0.3. Alloys and other metal-rich compounds of W are left out in r²SCAN+U, and one of them might lower the mixture.", "Occupations of the d shells' natural orbitals, out of 1 for each spin, with U = 3 eV on W: W, majority 0.98, 0.39, 0.35, 0.29, 0.28 and minority 0.37, 0.35, 0.26, 0.25, 0.21.", "The electrons with a U may settle in several states, and this is the lowest that a search found in this cell."]}, "run_times": {"relaxation_and_ground_state": ["The learned potential PET-MAD, first guess at the structure, which DFT may not use (10 atoms): 12 s on 4 vCPUs (Intel Xeon).", "r²SCAN+U single point, 18 runs: from 12 s (10 atoms, 60 k-points, light settings) to 46 s (10 atoms, 100 k-points, spin-polarised) on 4 vCPUs (AMD EPYC), summing to 7.7 min.", "r²SCAN+U single point (20 atoms, 196 k-points, spin-polarised): 37 s on 16 vCPUs (AMD EPYC).", "r²SCAN+U search for the lowest filling of the orbitals, 2 runs (spin-polarised, light settings): 23 s (20 atoms, 12 k-points) and 42 s (10 atoms, 3×3×3 k-mesh) on 4 vCPUs (AMD EPYC).", "r²SCAN+U relaxation, 3 runs (10 atoms, spin-polarised): from 28 s (7×7×7 k-mesh, 2 steps) to 33 s (392 k-points, 2 steps) on 16 vCPUs (AMD EPYC), summing to 94 s.", "r²SCAN+U single point with band energies, 3 runs (20 atoms, spin-polarised): from 13 s (32 k-points, bands at 14 k-points) to 2.4 min (196 k-points, bands at 153 k-points) on 16 vCPUs (AMD EPYC), summing to 3.3 min.", "r²SCAN+U+SOC single point with band energies, 2 runs (20 atoms, 32 k-points): 1.7 min (bands at 14 k-points) and 14 min (with a search for the band edges over many further k-points) on 16 vCPUs (AMD EPYC).", "Together these used 6.3 vCPU-hours."]}}